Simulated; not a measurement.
{"material": "A free film of rutile (P4₂/mnm) SnO2 with (110) faces, 6 layers of cations thick, in a 2×1 cell, at its crystal's own lattice, bare, doped with 1 × (1 Ti for Sn) in the cell", "series": ["A free film of rutile (P4₂/mnm) SnO2 with (110) faces, 6 layers of cations thick, in a 2×1 cell, at its crystal's own lattice, bare, doped with 1 × (a dopant's neutral group) in the cell. What changes is the dopant."], "method": "Plane-wave PAW DFT in VASP 6.6.1, with static nuclei and a 600 eV cutoff, on a neutral periodic film of Sn23TiO48 with 14 Å of vacuum and a dipole correction. It was cut from the crystal's r²SCAN+rVV10 structure (indexed on a cell of 4.748, 4.748 and 3.201 Å at 90.0°, 90.0° and 90.0°), with a face of 6.401 × 6.715 Å at 90.0°. Energies are on a 2×2 k-mesh that is shifted off Γ. Levels are on a 3×4 one with Γ, which can miss a band's edge, and so are HSE06's energies, as differences from r²SCAN+rVV10's. One-shot HSE06 is HSE06's energy and levels on r²SCAN+rVV10's orbitals, without self-consistency. There is no vibrational energy, substrate or electrode. The cell has 24 cation sites, 4 in each layer, so the dopants aren't dilute. At each depth the learned potential PET-MAD, with an electrostatic term of ours, searched their sites and surroundings, from the undoped film's r²SCAN+rVV10 structure. The dopants stay in the named layers of cations, or for an anion beside them, and anything that only balances their charge may lie about a layer further. The middle is only 2 layers under a face's, so it isn't the bulk. It is both central layers, which dopants may share, so the sign of the vacuum's step there can depend on which the search took. r²SCAN+rVV10 relaxed the lowest few, with every atom free and steps from PET-MAD, and the other functionals' values are single points on the lowest that keeps the phase, or failing that the lowest. For the solution energy the undoped film takes up 1 cation of rutile TiO2 and gives off 1 cation of rutile SnO2. By our own mark, a doped film keeps its phase if the bonds of the half of its cations that lie furthest from the dopants are, as vectors, within 0.16 Å of the undoped film's on average.", "known_errors": ["r²SCAN+rVV10's segregation energies, against 4 estimated from annealed surfaces (Y in ZrO2 and Al2O3, Ca in MgO and Mg in Al2O3): 143% off on average (our mark is 50%), and 3 are too large in size; 4 of 4 have the right sign. This missed our marks. Their trends across dopants, and the solution energies, are unchecked.", "The crystals' ionisation energies in HSE06, one-shot or self-consistent, against 9 from photoemission on oxides and GaN: 7% off on average (our mark is 10%), and 3 are too large in size; the changes between them are 71% off (mark 50%), and 24 of 27 go the right way. This missed our marks.", "A search with twice the effort, from another seed, found a lower form, by over 0.05 eV a cell, in 3 of 35 of the dopants' depths that keep their phase. The largest gain was 1.05 eV a cell, or 70% of their mean solution energy.", "In PBEsol, Quantum ESPRESSO's energies for each area differ from VASP's by 1.1% on average, in 82 of our bare films.", "On average over the 16 of our bare SnO2 films that had both, one-shot HSE06 differs from self-consistent HSE06 by 1.1% in the energy for each area, +0.05 eV (+0.6%) in the ionisation energy and +0.01 eV (+0.5%) in the gap.", "A dopant's own empty level may be further off. One-shot gaps are wider than self-consistent ones by 10% in TiO2, 32% in CeO2, and within 5% of them in our other compounds that had both.", "A doped film often has several nearly tied forms, and which is lowest can change the vacuum's step by 1 eV, or as much as its whole size."], "thickness_at_the_crystal's_density_nm": 2.01, "segregation_energy_eV_per_Ti": {"about": "The film's energy with the dopants there, over that with them in its middle.", "in the top layer": {"r²SCAN+rVV10": -0.602, "r²SCAN": -0.599, "PBEsol": -0.521, "LDA": -0.556, "one-shot HSE06": -0.639, "methods_agree_on_the_sign": "yes"}, "in the second layer": {"r²SCAN+rVV10": -0.085, "r²SCAN": -0.09, "PBEsol": -0.098, "LDA": -0.074, "one-shot HSE06": -0.082, "methods_agree_on_the_sign": "yes"}}, "about_the_edges": "Against the vacuum beside each face. The film's own edges are its last filled and first empty levels, wherever in the film they lie.", "the_undoped_film's_own_edges_eV": {"r²SCAN+rVV10": {"top": {"ionisation_energy": 7.78, "electron_affinity": 6.42}, "bottom": {"ionisation_energy": 7.77, "electron_affinity": 6.42}, "gap": 1.35}, "one-shot HSE06": {"top": {"ionisation_energy": 8.64, "electron_affinity": 6.25}, "bottom": {"ionisation_energy": 8.64, "electron_affinity": 6.25}, "gap": 2.39}}, "about_the_sites": "Coordinations are Hoppe's effective ones, with their weighted bond lengths, and charges are Bader's.", "with_the_dopants": {"in the top layer": {"search": "PET-MAD relaxed 175 starts, of which 0 left the phase, and r²SCAN+rVV10 relaxed 1. Of PET-MAD's starts, 1 came from the forms that like dopants or hosts take.", "r²SCAN+rVV10_change_in_the_bonds_far_from_them_A": 0.0, "that_change_in_each_layer_from_the_top_A": [0.08, 0.01, 0.0, 0.0, 0.0, 0.0], "solution_energy_eV_per_Ti": {"r²SCAN+rVV10": -0.253, "r²SCAN": -0.275, "PBEsol": -0.198, "LDA": -0.112, "one-shot HSE06": -0.262, "methods_agree_on_the_sign": "yes"}, "change_from_the_undoped_film_in_the_top's_vacuum_over_the_bottom's_eV": {"r²SCAN+rVV10": -0.6, "r²SCAN": -0.6, "PBEsol": -0.5, "LDA": -0.5}, "the_film's_own_edges_eV": {"r²SCAN+rVV10": {"top": {"ionisation_energy": 7.18, "electron_affinity": 5.87}, "bottom": {"ionisation_energy": 7.77, "electron_affinity": 6.46}, "gap": 1.31}, "one-shot HSE06": {"top": {"ionisation_energy": 8.05, "electron_affinity": 5.65}, "bottom": {"ionisation_energy": 8.64, "electron_affinity": 6.25}, "gap": 2.39}}, "r²SCAN+rVV10_sites": [{"what": "Ti", "depth_under_the_top_layer_A": -0.25, "coordination": 4.3, "bond_A": 1.916, "bader_charge_e": 2.3}]}, "in the second layer": {"search": "PET-MAD relaxed 174 starts, of which 0 left the phase, and r²SCAN+rVV10 relaxed 2. The others ended +0.13 eV from this one.", "r²SCAN+rVV10_change_in_the_bonds_far_from_them_A": 0.0, "that_change_in_each_layer_from_the_top_A": [0.02, 0.05, 0.03, 0.01, 0.0, 0.0], "solution_energy_eV_per_Ti": {"r²SCAN+rVV10": 0.263, "r²SCAN": 0.233, "PBEsol": 0.226, "LDA": 0.37, "one-shot HSE06": 0.296, "methods_agree_on_the_sign": "yes"}, "change_from_the_undoped_film_in_the_top's_vacuum_over_the_bottom's_eV": {"r²SCAN+rVV10": 0.15, "r²SCAN": 0.16, "PBEsol": 0.15, "LDA": 0.15}, "the_film's_own_edges_eV": {"r²SCAN+rVV10": {"top": {"ionisation_energy": 7.83, "electron_affinity": 6.5}, "bottom": {"ionisation_energy": 7.67, "electron_affinity": 6.34}, "gap": 1.33}, "one-shot HSE06": {"top": {"ionisation_energy": 8.7, "electron_affinity": 6.32}, "bottom": {"ionisation_energy": 8.54, "electron_affinity": 6.17}, "gap": 2.37}}, "r²SCAN+rVV10_sites": [{"what": "Ti", "depth_under_the_top_layer_A": 3.5, "coordination": 5.9, "bond_A": 1.981, "bader_charge_e": 2.4}]}, "in the middle": {"search": "PET-MAD relaxed 175 starts, of which 0 left the phase, and r²SCAN+rVV10 relaxed 1. Of PET-MAD's starts, 1 came from the forms that like dopants or hosts take.", "r²SCAN+rVV10_change_in_the_bonds_far_from_them_A": 0.0, "that_change_in_each_layer_from_the_top_A": [0.01, 0.0, 0.01, 0.05, 0.01, 0.01], "solution_energy_eV_per_Ti": {"r²SCAN+rVV10": 0.348, "r²SCAN": 0.323, "PBEsol": 0.324, "LDA": 0.444, "one-shot HSE06": 0.377, "methods_agree_on_the_sign": "yes"}, "change_from_the_undoped_film_in_the_top's_vacuum_over_the_bottom's_eV": {"r²SCAN+rVV10": -0.11, "r²SCAN": -0.11, "PBEsol": -0.11, "LDA": -0.11}, "the_film's_own_edges_eV": {"r²SCAN+rVV10": {"top": {"ionisation_energy": 7.69, "electron_affinity": 6.29}, "bottom": {"ionisation_energy": 7.8, "electron_affinity": 6.4}, "gap": 1.4}, "one-shot HSE06": {"top": {"ionisation_energy": 8.56, "electron_affinity": 6.11}, "bottom": {"ionisation_energy": 8.67, "electron_affinity": 6.22}, "gap": 2.44}}, "r²SCAN+rVV10_sites": [{"what": "Ti", "depth_under_the_top_layer_A": 10.01, "coordination": 6.0, "bond_A": 1.989, "bader_charge_e": 2.4}]}}, "r²SCAN+rVV10_structure_with_the_dopants_in_the_top_layer": {"cell_A": [[6.401, 0.0, 0.0], [0.0, 6.715, 0.0], [0.0, 0.0, 33.4]], "fractional_positions": {"O": "0.0134 0.0012 0.7907; 0.4862 0.0012 0.7907; 0.7498 0.3149 0.7584; 0.7498 0.6872 0.7584; 0.2498 0.3108 0.7577; 0.2498 0.6912 0.7577; 0.0015 0.0009 0.7158; 0.4981 0.0009 0.7158; 0.5002 0.5002 0.6900; 0.9995 0.5002 0.6900; 0.7498 0.8035 0.6530; 0.7498 0.1967 0.6529; 0.2498 0.8035 0.6528; 0.2498 0.1967 0.6526; 0.9999 0.5001 0.6119; 0.4997 0.5001 0.6119; 0.9997 0.9992 0.5930; 0.5000 0.9992 0.5930; 0.7498 0.3052 0.5518; 0.2498 0.3052 0.5518; 0.7499 0.6932 0.5517; 0.2499 0.6932 0.5516; 0.9999 0.9992 0.5148; 0.4998 0.9992 0.5148; 0.9999 0.4986 0.4892; 0.4999 0.4986 0.4892; 0.7499 0.8046 0.4523; 0.2499 0.8046 0.4523; 0.7499 0.1927 0.4522; 0.2499 0.1927 0.4522; 0.9999 0.4986 0.4109; 0.4999 0.4986 0.4109; 0.9998 0.9981 0.3921; 0.4999 0.9981 0.3921; 0.2499 0.3019 0.3510; 0.7499 0.3019 0.3510; 0.2499 0.6943 0.3509; 0.7499 0.6943 0.3509; 0.9998 0.9978 0.3142; 0.4998 0.9978 0.3142; 0.9998 0.4975 0.2877; 0.4998 0.4975 0.2877; 0.2498 0.1826 0.2467; 0.7498 0.1826 0.2467; 0.2498 0.8112 0.2466; 0.7498 0.8112 0.2466; 0.9998 0.4961 0.2093; 0.4998 0.4961 0.2093", "Ti": "0.2498 0.0010 0.7616", "Sn": "0.7498 0.0011 0.7557; 0.4971 0.5009 0.7494; 0.0025 0.5010 0.7494; 0.0002 0.0001 0.6554; 0.4995 0.0001 0.6554; 0.2498 0.5001 0.6499; 0.7498 0.5001 0.6498; 0.2498 0.9992 0.5542; 0.7498 0.9992 0.5542; 0.9999 0.4992 0.5502; 0.4998 0.4992 0.5502; 0.9999 0.9986 0.4538; 0.4999 0.9986 0.4538; 0.2499 0.4986 0.4498; 0.7499 0.4986 0.4498; 0.2498 0.9982 0.3541; 0.7498 0.9982 0.3541; 0.9999 0.4982 0.3485; 0.4999 0.4982 0.3485; 0.9998 0.9969 0.2547; 0.4998 0.9969 0.2547; 0.2498 0.4968 0.2442; 0.7498 0.4968 0.2442"}}, "run_times": ["a crystal's r²SCAN+rVV10 relaxation in VASP, with steps from PET-MAD, 2 runs (6 atoms): 275 to 398 s each on 16 vCPUs (AMD EPYC).", "a search of the faces with the learned potential PET-MAD, 4 runs (36 to 72 atoms): 105 to 244 s each on 16 vCPUs (Intel Xeon).", "a film's r²SCAN+rVV10 relaxation in VASP, with steps from PET-MAD (36 atoms): 1,744 s on 16 vCPUs (AMD EPYC).", "a film's r²SCAN+rVV10 relaxation in VASP, with steps from PET-MAD, 6 runs (72 atoms): 1,604 to 4,306 s each on 32 vCPUs (AMD EPYC, Intel Xeon).", "a search of the dopants' sites with the learned potential PET-MAD, 6 runs (72 atoms): 76 to 188 s each on 32 vCPUs (AMD EPYC, Intel Xeon).", "a search of the dopants' sites with the learned potential PET-MAD, 2 runs (72 atoms): 18 to 23 s each on 8 vCPUs (AMD EPYC, Intel Xeon).", "a film's single points in VASP, in r²SCAN+rVV10, r²SCAN, PBEsol and the LDA, with Bader's charges by critic2, 4 runs (72 atoms): 3,023 to 4,694 s each on 32 vCPUs (AMD EPYC, Intel Xeon).", "a film's one-shot HSE06 single point in VASP, after one in r²SCAN+rVV10, 4 runs (72 atoms): 4,907 to 6,362 s each on 32 vCPUs (AMD EPYC, Intel Xeon).", "a crystal's single points in VASP, in r²SCAN+rVV10, r²SCAN, PBEsol and the LDA, with Bader's charges by critic2 (12 atoms): 449 s on 8 vCPUs (AMD EPYC).", "a crystal's one-shot HSE06 single point in VASP, after one in r²SCAN+rVV10, 3 runs (6 to 12 atoms): 343 to 900 s each on 16 vCPUs (AMD EPYC, Intel Xeon).", "a crystal's single points in VASP, in r²SCAN+rVV10, r²SCAN, PBEsol and the LDA, with Bader's charges by critic2, 2 runs (6 atoms): 265 to 304 s each on 16 vCPUs (AMD EPYC, Intel Xeon)."]}